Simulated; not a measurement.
{"formula": "La2Rh3AuSn4", "space_group": "P-4m2", "property": "orbital make-up of the electronic states", "method": {"name": "r²SCAN, with Löwdin's projections of the states", "program": "our DFT code", "known_error": "In our tests on 61 crystals, our DFT code and VASP agreed within 0.05 eV on a centre and 1 point on a share nine times in ten, but another choice of orbitals often changes a share by 10 to 60% of itself, and typically moves a centre by 0.1 eV, or by 0.3 for an early metal's d and 0.7 for a metal's p."}, "notes": ["Our DFT code projects the states on free atoms' orbitals, made orthogonal by Löwdin's method, and our own script averages over energy, so counts and shares are approximate.", "A shell's centre is the mean energy of the middle 80% of its filled states, over all its element's atoms, and its marks are the means around their 10% and 90% points. Its count includes its share of the bonds, so a formally empty shell has one too.", "Energies are from the Fermi level, and states are counted down to −12 eV, or −17 for La 5d, Sn 5s and Sn 5p. A shell may have gaps between its marks, so its centre is a mean and needn't be a level. Weight in a distant band can pull a mark far out, and the centre too.", "Densities of states are of both spins, and are converged to about 5%, except beside narrow peaks and in dips. Those at the Fermi level are averaged over about 0.1 eV, so beside a steep edge they take in its tail.", "The rest of the states lies in shells that aren't named, such as most elements' outer s, or in no orbital, as between the atoms. Most metals' empty p shells aren't projected on, so their neighbours' counts and shares take in part of that weight.", "The d shell of La is wide enough to take in part of the neighbours' states, so its weight in the filled states and at the Fermi level can be too high.", "The f shell of La is empty in the free atom, so its count is mixed in from other states, and its weight in the filled states and at the Fermi level depends much on the projection.", "These states are calculated without spin–orbit coupling, which would split Au 5d and Sn 5p."], "values": {"filled_shells": {"La 5d": {"electrons_per_atom": 2.0, "centre_eV": -2.24, "lower_mark_eV": -6.9, "upper_mark_eV": -0.2}, "La 4f": {"electrons_per_atom": 0.2, "centre_eV": -1.59, "lower_mark_eV": -4.6, "upper_mark_eV": -0.2}, "Rh 4d": {"electrons_per_atom": 8.5, "centre_eV": -2.22, "lower_mark_eV": -3.9, "upper_mark_eV": -0.8}, "Au 5d": {"electrons_per_atom": 9.6, "centre_eV": -5.2, "lower_mark_eV": -6.0, "upper_mark_eV": -3.6}, "Sn 5s": {"electrons_per_atom": 1.3, "centre_eV": -7.81, "lower_mark_eV": -9.3, "upper_mark_eV": -3.3}, "Sn 5p": {"electrons_per_atom": 2.7, "centre_eV": -2.98, "lower_mark_eV": -5.8, "upper_mark_eV": -0.5}}, "states_at_the_fermi_level_per_eV_per_atom": 0.66, "mean_states_per_eV_per_atom_in_ranges_from_the_fermi_level": {"−1.5 to 0 eV": 0.71, "−0.3 to 0 eV": 0.7, "0 to 0.3 eV": 0.59, "0 to 1.5 eV": 0.45}, "shares_at_the_fermi_level_percent": {"Rh 4d": 30, "Sn 5p": 29, "La 5d": 26, "La 4f": 3, "Sn 5s": 3, "Au 5d": 2, "the rest": 7}, "states_at_the_fermi_level_per_eV_per_atom_of_its_element": {"La 5d": 0.85, "La 4f": 0.1, "Rh 4d": 0.66, "Au 5d": 0.13, "Sn 5s": 0.044, "Sn 5p": 0.48}}, "structure": {"cell": {"a": 4.608, "c": 10.581}, "sites": [["La", "2g", 0, 0.5, 0.2499], ["Rh", "1a", 0, 0, 0], ["Rh", "2g", 0, 0.5, 0.624], ["Au", "1b", 0.5, 0.5, 0], ["Sn", "1c", 0.5, 0.5, 0.5], ["Sn", "1d", 0, 0, 0.5], ["Sn", "2g", 0, 0.5, 0.8664]], "relaxed_in": "r²SCAN", "starting_structure": "a calculated one from the Alexandria database"}, "ground_state": {"method": "r²SCAN", "program": "our DFT code", "energy_above_hull_meV_per_atom": 33, "magnetic_order": "none"}, "notes_on_the_results": {"notes": ["Within 1.5 eV of the Fermi level the density of states, per eV and atom and averaged over about 0.1 eV, is highest (0.89) at −0.45 eV. Within 1.5 eV of the Fermi level it is lowest (0.35) at +0.85 eV."]}, "run_times": {"this_property": ["Our DFT code, r²SCAN single point with density of states (10 atoms, 256 k-points, 1,372-point k-mesh for the density of states): 39 s on 16 vCPUs (AMD EPYC)."]}}